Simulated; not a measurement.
{"formula": "MgCd3O4", "space_group": "P-43m", "property": "point defect", "of": {"defect": "Li on Cd's site"}, "method": {"name": "r²SCAN supercell at one k-point, searched from several starting structures in PBEsol, relaxed in VASP, given its energies by single points in our DFT code, corrected for its size, and set against HSE06's band edges", "program": "VASP 6.6.1 for the supercells' structures, with our DFT code for their energies, our DFT code for the band edges and the permittivity, and pydefect 0.10.1 for the correction", "known_error": "Twenty-four acceptors' levels were 0.26 eV from measured ones on average, and mostly too deep, and localised holes were up to 0.8 eV too deep; formation energies were 0.5 eV off for Schottky and Frenkel pairs, nearly all in halides, and a like calculation of neutral oxygen vacancies was 0.8 eV off. All those tests but the oxygen vacancies' had VASP's energies for the supercells, and not our DFT code's. The cells weren't relaxed again in our DFT code, which would usually change the energies only slightly."}, "notes": ["The remaining notes are on the crystal's structure and ground state.", "The gap of an oxide of Zn, Cd, In or tetravalent Sn in r²SCAN is often half the real one."], "caution": "Some of these results are doubtful; see the notes after them.", "structure": {"cell": {"a": 4.938}, "sites": [["Mg", "1a", 0, 0, 0], ["Cd", "3c", 0, 0.5, 0.5], ["O", "4e", 0.2315, 0.2315, 0.2315]], "relaxed_in": "r²SCAN", "starting_structure": "a calculated one from the Alexandria database"}, "values": {"host_band_gap_eV": 1.83, "stable_charges": null, "transition_levels": [{"charges": "+1/0", "above_valence_band_eV": null, "below_conduction_band_eV": null}, {"charges": "0/-1", "above_valence_band_eV": null, "below_conduction_band_eV": null}], "formation_energy_with_fermi_level_at_valence_band_top_eV": {"+1": null, "0": 1.95, "-1": 2.56}, "formation_energy_with_fermi_level_in_mid_gap_eV": 1.65, "growth_for_these_energies": {"favours_the_defect": "most", "chemical_potentials_from_elements_at_0_K_eV": {"Li": -2.43, "Cd": -1.41}, "in_equilibrium_with": ["the phases into which the crystal would decompose, in its place", "O₂ gas at 1000 K and 1 bar", "solid CdO from the Materials Project", "solid Li₂CdO₂ from OQMD"]}, "unpaired_electrons": {"+1": null, "0": 1, "-1": 0}}, "ground_state": {"method": "r²SCAN", "program": "our DFT code", "energy_above_hull_meV_per_atom": 110, "magnetic_order": "none"}, "notes_on_the_results": {"notes": ["Charges from +3 to −1 were calculated, in a supercell of 64 atoms whose images lie 9.9 Å apart. There, at one mean-value k-point, away from Γ, VASP relaxed 15 defect structures with PBEsol, and then, with r²SCAN, the best at each charge that the defect held. A relaxation stops, often at its first step in the second functional, once it is predicted to gain under 4 meV more in the first or 8 meV in the second, and that gain is counted. One that runs out of steps may have up to 50 meV left. The size correction (after Kumagai and Oba) uses a static permittivity of 9.4.", "Aligned by the mean electrostatic potential, HSE06's valence-band top lies 0.70 eV below r²SCAN's, and its conduction-band bottom 0.27 eV above r²SCAN's, whose gap is 0.85 eV with the supercell's settings. Unless it is said below, a deep level stays put while those edges move, so its depth changes by that edge's shift.", "The formation energies and levels are from single points in our DFT code with r²SCAN, at the same k-point, on the structures that VASP relaxed: the perfect cell's and the defect's at charges of +3, +2, +1 and −1, and also as the trapped hole distorts it. The elements' energies are our DFT code's too, as the chemical potentials are. The structures, the spins, the orbitals that decide which states count and the relaxation that follows a capture are VASP's. So are r²SCAN's own gap and band edges above.", "At the level (0/−1) the hole is localised on a single O (one with 2 Cd, 1 Li and 1 Mg neighbours), though it is at the point of spreading. Its energy is taken from the orbital that it empties, in the distorted cell with that orbital filled, since r²SCAN would spread it out, and moves with the valence-band top from r²SCAN to HSE06. In our tests holes that spread this far over their neighbours came out 0.2 to 0.3 eV too deep in a cell of the usual size.", "At a charge of −1, it has 4 O at 2.06 Å, where Cd had 4 O at 2.20 Å. At a charge of +1, it has 4 O at 1.93 to 2.00 Å, where Cd had 4 O at 2.20 Å, and lies 0.3 Å off the site, and 2 O atoms have moved 1.0 Å off their sites, and two O have formed a bond of 1.53 Å. At a charge of 0 the defect has the localised hole. 40% of its orbital is on one O, with 21% in all on two more O and 14% in all on two Cd nearby. The first O's bond to Mg, of 1.96 Å, lengthens by 0.05 Å, its bond to Li, of 2.07 Å, lengthens by 0.13 Å, and its 2 bonds to Cd, of 2.16 Å, lengthen by 0.04 Å.", "These energies put the crystal 110 meV per atom above its competing phases of other formulas, so it is taken as level with them, which narrows the chemical potentials' range or fixes them.", "The following capture's numbers are only for information, and aren't settled, since the carrier is loosely trapped, and in GaN such a one's emission came out 0.8 eV too low. At a charge of 0 the defect can capture an electron from the conduction-band bottom, which frees 1.21 eV. The atoms then move, by 1.6 amu^½ Å in mass-weighted distance, and give 0.47 eV to phonons, so the emission peaks at 0.74 eV. Of that relaxation, 0.19 eV is the correction for the cell's size, mostly for the ions' polarisation beyond it. The motion and its forces are only those within the cell. By the forces that set off that motion, the phonons' mean energy is 55 meV, and so the Huang–Rhys factor is 8.5. That makes the band 0.38 eV wide at half its height in the cold, and 0.43 eV at 300 K. The two states' parabolas cross 0.29 eV up, which is the classical barrier to capture without light. Any error in HSE06's gap passes into these energies.", "O₂ is taken as no richer than at 1000 K and 1 bar, and all else is at 0 K. No growth is in equilibrium with so unstable a crystal. Its own atoms' chemical potentials are on average 0.11 eV higher than those that are used, and one element's may be many times that, which would shift the formation energies, but not the levels.", "The charge 0 is stable by only 0.08 eV, which is within this method's error, so it may not be stable at all. This Li has no valence electron left to give once the defect's charge is −1, so at +1 the further holes are on the host's atoms. Only the nearest neighbours are listed, so longer bonds may be left out.", "With two or more holes, this defect may have a lower structure than the search found, since two O atoms can then bond, and not every pair was tried. So the values that this is likeliest to change aren't given, and the others are for the structures that were found.", "The remaining notes are on the crystal's structure and ground state.", "Another structure of this formula, one built by analogy with a form of CaCd₃O₄, in space group Cmmm, lies 49 meV per atom below the crystal."]}, "run_times": {"this_property": ["Our DFT code, r²SCAN single point, 7 runs: from 4 s (8 atoms, 5×5×5 k-mesh) to 69 s (64 atoms, 1 k-point, spin-polarised, charged cell) on 4 vCPUs, summing to 4.0 min.", "Our DFT code, HSE06 single point (8 atoms, 128 k-points): 15 s on 16 vCPUs (AMD EPYC).", "Our DFT code, HSE06 single point with band energies (8 atoms, 128 k-points, bands at 1 k-point): 24 s on 16 vCPUs (AMD EPYC).", "Our DFT code, r²SCAN single point with band energies (8 atoms, 256 k-points, bands at 4 k-points): 8 s on 4 vCPUs (AMD EPYC).", "Our DFT code, r²SCAN DFPT Γ-point phonons, permittivity and Born charges with their ground state (8 atoms, 256 k-points, further k-points of its own for the field's response): 47 s on 16 vCPUs (AMD EPYC).", "pydefect, finite-size charge corrections, 20 runs: 1 to 4 s each on 4 vCPUs, summing to 45 s.", "Our DFT code, r²SCAN single point with band energies (8 atoms, 256 k-points, bands at 18 k-points): 11 s on 4 vCPUs (Intel Xeon).", "Its runs, timed or not, include those on the perfect crystal, and any on an element, but not those behind its hull of competing phases."]}}